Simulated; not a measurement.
{"formula": "YPdTeO6", "space_group": "P-31c", "property": "orbital make-up of the electronic states", "method": {"name": "r²SCAN, with Löwdin's projections of the states", "program": "our DFT code", "known_error": "In our tests on 61 crystals, our DFT code and VASP agreed within 0.05 eV on a centre and 1 point on a share nine times in ten, but another choice of orbitals often changes a share by 10 to 60% of itself, and typically moves a centre by 0.1 eV, or by 0.3 for an early metal's d and 0.7 for a metal's p."}, "notes": ["Our DFT code projects the states on free atoms' orbitals, made orthogonal by Löwdin's method, and our own script averages over energy, so counts and shares are approximate.", "A shell's centre is the mean energy of the middle 80% of its filled states, over all its element's atoms, and its marks are the means around their 10% and 90% points. Its count includes its share of the bonds, so a formally empty shell has one too.", "What a shell has below the lowest energy that is counted, as in the 2s bands of N, O and F, is left out, so its count can be short.", "Energies are from the valence-band top, and states are counted down to −12 eV, or −17 for Te 5s. A shell may have gaps between its marks, so its centre is a mean and needn't be a level. Weight in a distant band can pull a mark far out, and the centre too.", "The shares of the highest filled and the lowest empty state are means over any states that are degenerate with them. Those within 0.3 eV can differ, since a flatter band nearby can outweigh that state.", "The rest of the states lies in shells that aren't named, such as most elements' outer s, or in no orbital, as between the atoms. Most metals' empty p shells aren't projected on, so their neighbours' counts and shares take in part of that weight.", "The d shell of Y is wide enough to take in part of the neighbours' states, so its weight in the filled states can be too high.", "These states are calculated without spin–orbit coupling, which would split Te 5p.", "The remaining notes are on the crystal's structure and ground state.", "r²SCAN can choose the wrong magnetic order, or give one to a crystal that really has none."], "caution": "The crystal's structure or ground state is in some doubt; see the notes after the results.", "values": {"filled_shells": {"Y 4d": {"electrons_per_atom": 1.0, "centre_eV": -4.59, "lower_mark_eV": -7.4, "upper_mark_eV": -2.1}, "Pd 4d": {"electrons_per_atom": 8.2, "centre_eV": -3.63, "lower_mark_eV": -6.6, "upper_mark_eV": -1.3}, "Te 5s": {"electrons_per_atom": 0.7, "centre_eV": -10.79, "lower_mark_eV": -10.9, "upper_mark_eV": -8.5}, "Te 5p": {"electrons_per_atom": 1.2, "centre_eV": -6.95, "lower_mark_eV": -7.5, "upper_mark_eV": -4.4}, "O 2p": {"electrons_per_atom": 5.0, "centre_eV": -4.1, "lower_mark_eV": -7.0, "upper_mark_eV": -1.9}}, "shares_within_0.3_eV_of_the_valence_band_top_percent": {"O 2p": 50, "Pd 4d": 42, "Y 4d": 2, "Te 5p": 1, "the rest": 5}, "shares_within_0.3_eV_of_the_conduction_band_bottom_percent": {"Pd 4d": 45, "O 2p": 44, "Y 4d": 3, "Te 5p": 1, "the rest": 7}, "shares_of_the_highest_filled_state_percent": {"O 2p": 53, "Pd 4d": 40, "Y 4d": 3, "the rest": 4}, "shares_of_the_lowest_empty_state_percent": {"Pd 4d": 45, "O 2p": 42, "Y 4d": 3, "Te 5p": 1, "the rest": 8}}, "structure": {"cell": {"a": 5.25, "c": 9.664}, "sites": [["Y", "2b", 0, 0, 0], ["Pd", "2c", "1/3", "2/3", 0.25], ["Te", "2d", "2/3", "1/3", 0.25], ["O", "12i", 0.024, 0.3674, 0.6377]], "relaxed_in": "r²SCAN", "starting_structure": "a calculated one from the Alexandria database"}, "ground_state": {"method": "r²SCAN", "program": "our DFT code", "energy_above_hull_meV_per_atom": 16, "magnetic_order": "antiferromagnetic"}, "notes_on_the_results": {"notes": ["The remaining notes are on the crystal's structure and ground state.", "A distortion to a lower symmetry strains the crystal by up to 1.9% and shifts atoms by up to 0.07 Å, which is averaged out in the structure that is given.", "Without a U, the gap in r²SCAN of a compound with moments on an open d shell can be several times too narrow."]}, "run_times": {"this_property": ["Our DFT code, r²SCAN single point with density of states (18 atoms, 147 k-points, 864-point k-mesh for the density of states, spin-polarised): 2.4 min on 16 vCPUs (AMD EPYC)."]}}